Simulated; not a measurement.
{"material": "amorphous Mg₅₀Si₅₀ oxide", "family": "silicate glasses and oxynitrides", "design": {"base": "Si", "second": "Mg", "second_percent": 50, "third": null, "third_percent": 0, "fourth": null, "fourth_percent": 0, "nitrogen": 0}, "nominal_atomic_percent": {"Mg": 20.0, "O": 60.0, "Si": 20.0}, "method": "One cell of this glass, which learned potentials quenched from the melt and DFT then relaxed. One cell's values scatter about the glass's. Springs kept the hot anions from pairing. So fast a quench leaves more disorder than a real glass has, and the composition may really crystallise or unmix. VASP then calculated the cells in r²SCAN+rVV10 at one k-point, without spin. A cell counts as relaxed if no force is over 0.15 eV/Å. A learned potential proposes how the ions follow a strain or a field, and directions in which it slides are pinned. That can leave one cell's modulus a fifth too high. The moduli are Voigt's averages, an upper bound. Neighbours are counted within 1.32 times the cation's usual distance to its three nearest anions, and their means are over the cations. The mean bond length averages each kind of bond's median. The formation energy is from the elements' crystals and molecules, whose runs had their own cutoff and k-meshes, with no correction. The electrons' responses are plain r²SCAN's. The spectrum is of independent electrons on a finer mesh, with the empty bands raised by HSE06's shift. Tauc's line is fitted where α is 30,000 to 200,000 per cm, and no gap is given where it ends well below the cells' lowest transitions. The index is at 633 nm, from ε∞ in a finite field, with that spectrum's dispersion.", "check_against_measurements": {"summary": "Against measurements on dense films and bulk glasses of oxides and oxynitrides, this method's mean error, and its root-mean-square error in a change, were: density 1% low and 5% (45 cases); Young's modulus 18% low and 21% (29 cases); index 1% high and 3% (34 cases); dielectric constant κ 3% low and 37% (76 cases); Tauc gap 13% low and 23% (31 cases, and 1 with no value). Over amorphous materials of all sorts, they were 1% high and 2% for 50 bond lengths, and 1% high and 13% for 53 coordination numbers. No formation energy or thermal conductivity was compared.", "properties": {"density": {"bar": "met", "least_change_taken_as_resolved": "12%"}, "Young's modulus": {"bar": "missed, with an error in a change of 21% (23% among films), against a bar of 11% and 64% for predicting no change", "least_change_taken_as_resolved": "26%"}, "refractive index": {"bar": "missed, with an error in a change of 4.1% among films, against a bar of 3.5% and 19% for predicting no change", "least_change_taken_as_resolved": "7%"}, "dielectric constant κ": {"bar": "missed, with an error in a change of 37% (45% among films), against a bar of 15% and 90% for predicting no change", "least_change_taken_as_resolved": "45%"}, "Tauc gap": {"bar": "missed, with an error in a change of 23%, against a bar of 9% and 39% for predicting no change", "least_change_taken_as_resolved": "26%"}, "mean bond length": {"bar": "missed, with an error in a change of 2.7% among films, against a bar of 2% and 22% for predicting no change", "least_change_taken_as_resolved": "4%"}, "mean coordination number": {"bar": "missed, with an error in a change of 13% (15% among films), against a bar of 10% and 69% for predicting no change", "least_change_taken_as_resolved": "17%"}}}, "atoms_in_the_cell": {"Mg": 20, "O": 60, "Si": 20}, "density_g_per_cm3": 2.761, "youngs_modulus_gpa": 99.078, "mean_coordination": 4.475, "mean_bond_length_angstrom": 1.856, "formation_energy_ev_per_atom": -2.988, "static_dielectric_constant": 6.741, "refractive_index": 1.585, "tauc_gap_ev": 5.772, "bulk_modulus_gpa": 71.552, "shear_modulus_gpa": 39.031, "electronic_dielectric_constant": 2.478, "hse06_gap_between_levels_at_gamma_ev": 5.425, "failures": [], "structure_from_the_learned_potential": {"cubic_cell_side_angstrom": 10.683, "positions_angstrom": {"Mg": [[0.3, 9.132, 9.367], [9.98, 0.587, 0.036], [2.175, 5.859, 5.606], [8.475, 2.693, 8.271], [1.988, 4.535, 2.497], [5.523, 0.847, 9.278], [0.641, 0.305, 7.015], [2.917, 6.744, 10.396], [4.583, 0.405, 3.358], [0.631, 3.171, 10.366], [4.984, 6.911, 6.473], [3.982, 1.921, 0.683], [8.728, 8.377, 0.562], [7.479, 5.813, 7.627], [3.878, 9.568, 0.865], [6.433, 8.642, 2.91], [5.077, 3.735, 7.39], [3.268, 7.753, 3.141], [7.288, 5.942, 1.263], [3.136, 1.855, 6.264]], "O": [[0.723, 1.717, 0.996], [0.589, 4.208, 5.716], [7.059, 7.385, 10.578], [3.112, 3.614, 7.177], [2.978, 7.183, 6.944], [0.735, 0.411, 9.262], [1.575, 7.263, 4.37], [9.62, 2.562, 4.557], [10.56, 9.474, 0.667], [8.996, 9.6, 9.574], [0.618, 6.311, 7.048], [3.439, 0.312, 10.134], [4.494, 6.905, 4.506], [9.125, 4.626, 7.505], [3.191, 5.096, 9.366], [4.568, 1.548, 4.949], [7.53, 8.637, 4.607], [0.851, 4.781, 0.705], [1.217, 2.767, 3.321], [9.428, 2.655, 10.064], [8.155, 9.355, 7.179], [2.173, 8.722, 1.69], [0.77, 0.006, 2.922], [0.218, 5.642, 2.931], [7.167, 6.453, 5.858], [3.06, 1.049, 2.231], [10.408, 8.291, 2.843], [5.682, 0.629, 0.699], [7.281, 3.782, 0.437], [7.35, 6.78, 3.054], [5.201, 1.764, 7.373], [5.335, 4.894, 2.955], [5.931, 7.021, 8.215], [2.598, 0.603, 7.609], [4.597, 9.205, 2.712], [6.629, 4.269, 8.605], [2.341, 2.528, 9.526], [5.064, 2.743, 9.912], [3.027, 4.75, 4.22], [8.765, 0.135, 5.088], [6.504, 0.659, 3.18], [7.252, 2.186, 5.823], [8.284, 1.37, 1.226], [0.773, 8.991, 7.335], [6.303, 9.483, 9.103], [5.412, 5.212, 0.345], [7.562, 9.57, 1.577], [1.527, 7.586, 9.273], [1.287, 1.605, 5.596], [3.511, 3.635, 1.488], [5.133, 4.845, 5.832], [4.442, 8.067, 10.309], [6.208, 10.43, 5.908], [9.508, 6.819, 4.761], [7.498, 0.957, 8.711], [3.324, 6.191, 1.703], [9.238, 6.36, 0.894], [9.342, 3.869, 1.795], [0.819, 4.099, 8.419], [9.606, 1.647, 7.021]], "Si": [[4.379, 4.961, 1.618], [7.894, 7.002, 4.567], [2.299, 0.873, 9.14], [8.592, 2.893, 0.758], [0.107, 7.054, 3.798], [6.017, 3.984, 10.085], [4.565, 5.271, 4.382], [7.783, 10.053, 8.622], [0.525, 2.778, 4.837], [5.824, 1.331, 5.945], [1.478, 1.373, 2.372], [0.719, 9.302, 2.033], [10.678, 4.81, 7.177], [5.882, 7.909, 9.583], [10.212, 5.248, 1.482], [8.801, 1.665, 5.617], [2.479, 3.933, 8.601], [7.684, 9.797, 5.699], [1.574, 7.607, 7.638], [6.964, 0.387, 1.688]]}}, "structure_relaxed_by_dft": {"cubic_cell_side_angstrom": 10.649, "positions_angstrom": {"Mg": [[0.289, 9.096, 9.337], [9.934, 0.586, 0.015], [2.194, 5.814, 5.614], [8.437, 2.699, 8.236], [1.995, 4.535, 2.489], [5.494, 0.831, 9.25], [0.628, 0.298, 6.976], [2.894, 6.715, 10.381], [4.573, 0.419, 3.344], [0.628, 3.165, 10.319], [4.991, 6.9, 6.453], [3.969, 1.909, 0.674], [8.69, 8.363, 0.593], [7.453, 5.784, 7.606], [3.864, 9.545, 0.874], [6.393, 8.544, 2.892], [5.059, 3.712, 7.381], [3.261, 7.731, 3.148], [7.279, 5.905, 1.256], [3.102, 1.859, 6.226]], "O": [[0.716, 1.712, 0.974], [0.59, 4.199, 5.687], [7.023, 7.377, 10.585], [3.093, 3.616, 7.132], [2.991, 7.163, 6.925], [0.715, 0.408, 9.218], [1.591, 7.23, 4.381], [9.569, 2.58, 4.516], [10.52, 9.45, 0.673], [8.956, 9.559, 9.551], [0.634, 6.288, 7.029], [3.422, 0.3, 10.093], [4.526, 6.884, 4.477], [9.086, 4.617, 7.474], [3.192, 5.082, 9.334], [4.526, 1.551, 4.931], [7.517, 8.599, 4.577], [0.873, 4.779, 0.688], [1.213, 2.773, 3.294], [9.393, 2.659, 10.019], [8.125, 9.325, 7.148], [2.162, 8.688, 1.704], [0.76, 0.02, 2.929], [0.232, 5.63, 2.922], [7.136, 6.447, 5.856], [3.05, 1.039, 2.213], [10.371, 8.268, 2.864], [5.663, 0.619, 0.697], [7.246, 3.761, 0.458], [7.352, 6.722, 3.045], [5.171, 1.745, 7.356], [5.347, 4.849, 2.941], [5.912, 6.974, 8.214], [2.581, 0.596, 7.561], [4.591, 9.184, 2.714], [6.628, 4.239, 8.58], [2.336, 2.516, 9.482], [5.037, 2.729, 9.868], [3.037, 4.734, 4.207], [8.736, 0.141, 5.052], [6.475, 0.772, 3.176], [7.21, 2.187, 5.797], [8.274, 1.353, 1.212], [0.764, 8.96, 7.306], [6.268, 9.446, 9.074], [5.398, 5.204, 0.335], [7.531, 9.543, 1.63], [1.523, 7.563, 9.255], [1.264, 1.594, 5.556], [3.501, 3.616, 1.477], [5.14, 4.819, 5.826], [4.408, 8.038, 10.292], [6.174, 10.391, 5.865], [9.491, 6.774, 4.775], [7.472, 0.959, 8.68], [3.326, 6.171, 1.714], [9.223, 6.356, 0.877], [9.33, 3.864, 1.786], [0.809, 4.079, 8.389], [9.571, 1.665, 6.984]], "Si": [[4.377, 4.938, 1.614], [7.881, 6.964, 4.561], [2.284, 0.864, 9.096], [8.571, 2.883, 0.759], [0.12, 7.027, 3.81], [5.996, 3.965, 10.054], [4.583, 5.243, 4.37], [7.748, 10.018, 8.592], [0.51, 2.778, 4.802], [5.787, 1.327, 5.919], [1.47, 1.377, 2.354], [0.708, 9.279, 2.043], [10.639, 4.797, 7.146], [5.85, 7.878, 9.572], [10.199, 5.244, 1.468], [8.759, 1.675, 5.58], [2.471, 3.924, 8.566], [7.655, 9.765, 5.664], [1.58, 7.585, 7.616], [6.941, 0.401, 1.706]]}}, "run_times": ["melt and quench on the learned potential PET-MAD-S 1.6, 6 runs (100 atoms): 4,687 to 4,947 s each on 4 vCPUs (AMD EPYC).", "r²SCAN+rVV10 relaxation in VASP, 6 runs (100 atoms): 198 to 355 s each on 16 vCPUs (AMD EPYC, Intel Xeon).", "r²SCAN response to a field in VASP, 4 runs (100 atoms): 458 to 1,205 s each on 16 vCPUs (AMD EPYC, Intel Xeon).", "r²SCAN+rVV10 force constants in VASP, 4 runs (100 atoms): 346 to 596 s each on 16 vCPUs (AMD EPYC, Intel Xeon).", "r²SCAN+rVV10 elastic constants in VASP, 6 runs (100 atoms): 401 to 882 s each on 16 vCPUs (AMD EPYC, Intel Xeon).", "HSE06 levels in VASP, 4 runs (100 atoms): 88 to 197 s each on 16 vCPUs (AMD EPYC, Intel Xeon).", "r²SCAN optical spectrum in VASP, 4 runs (100 atoms): 349 to 568 s each on 16 vCPUs (AMD EPYC, Intel Xeon)."]}